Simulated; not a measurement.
{"material": "NiGa on α-Ga₂O₃(0001)", "family": "contacts to zinc oxide and gallium oxide", "design": {"semiconductor": "alpha-Ga2O3", "face": "(0001)", "contact": "NiGa"}, "name": "NiGa on α-Ga₂O₃(0001)", "semiconductor": "alpha-Ga2O3", "semiconductor_face": "(0001)", "contact": "NiGa", "contact_structure": "CsCl type", "contact_space_group": "Pm-3m", "spin": "none, so any magnetic order is left out", "terminating_element": null, "segregated_element": null, "method": "Periodic cells of alternating semiconductor and contact, each with two interfaces and its own orientation of the contact, which takes the strain. The learned potential PET-MAD chose each cell's endings and arrangement. Our DFT code then relaxed all but the semiconductor's middle in r²SCAN (PAW, 480 eV). A barrier joins r²SCAN's Fermi level to the bulk's HSE06 band edges through the electrostatic potential in that middle, with spin–orbit coupling in the valence edge. It and the interface energy are means of the cell's two interfaces. The interface energy is against the bulk semiconductor and the strained contact, whose strain energy is the learned potential's, at the chemical potentials given, which are in the middle of any range that is left free, and against the pure element for any added atoms. That with no reservoir has each cell at the potentials that favour it least, of those that the two crystals allow. A relaxation has settled once its forces are under 0.12 eV/Å and the next step promises under 0.03 eV, or once they are under 0.35 eV/Å and two steps have gained under 0.03 eV.", "check_against_measurements": {"summary": "This method failed its comparison with measurements on such contacts. Against published electron barriers of 28 contacts on ZnO and β-Ga₂O₃, it was 0.57 eV off (root mean square), and 0.28 eV too low on average. The difference between two contacts was 0.75 eV off, which is worse than the 0.25 eV of predicting none, as it makes barriers vary with the metal far more than measured ones do. Compounds and interface energies are unchecked. That comparison came before the search was made to favour stoichiometric faces, and a rerun of most of its cases was still worse than predicting none. The calculated gaps of ZnO and β-Ga₂O₃ are only 2.50 and 4.19 eV, against a measured 3.35 (as quoted in Allen's thesis, University of Canterbury, 2008) and 4.88 (as quoted by Mock et al., Physical Review B 96, 245205, 2017), so hole barriers are probably too low. So these values are this method's, and aren't known to be a real contact's.", "properties": {}}, "notes": ["with one cell, the barrier is that of the arrangement found, and another search could give a different one", "every interface is clean and at 0 K; the search lets the outer 3 to 4 Å of each crystal mix, which for a reactive metal can take up most or all of the contact, as that may be only 11 Å thick", "the search is short and can miss the lowest arrangement, and the barriers have no image lowering or band bending", "the k-mesh is shifted to leave out the zone's centre, so states at a band's very edge aren't sampled; a negative barrier means that the Fermi level lies in the band, and its size is rough", "VASP supplied the band edges' small steps from the k-mesh to the true extrema, and the spin–orbit shift", "in choosing the cells, any more or less O than a stoichiometric face has was priced at whichever end of the semiconductor's range of chemical potentials favours it least"], "electron_barrier_eV": 0.74, "hole_barrier_eV": 3.88, "hse06_band_gap_eV": 4.62, "interface_energy_J_per_m2": 0.93, "interface_energy_with_no_reservoir_J_per_m2": 1.11, "values_are": "means over the cells", "cells_without_a_result": 0, "barrier_standard_error_eV": 0.27, "barrier_standard_error_is": "from the 0.27 eV by which such a contact's cells usually scatter", "chemical_potentials_against_the_elements_eV": {"Ga": -0.36, "O": -3.21, "Ni": -0.36}, "cells": [{"contact_face": "(111)", "contact_strains_percent": [6.0, 6.0], "area_angstrom2": 64.5, "formula": "Ga92Ni28O90", "electron_barrier_eV": 0.74, "hole_barrier_eV": 3.88, "interface_energy_J_per_m2": 0.93, "k_mesh": [4, 4, 1], "largest_force_eV_per_angstrom": 0.061, "relaxation_settled": true, "thickest_mixed_layer_angstrom": 0.0, "contact_atoms": 60, "contact_atoms_over_3.6_angstrom_from_the_semiconductors": 34, "structure_from_the_learned_potential": {"lattice_angstrom": [[0.0, 8.633, 0.0], [-7.476, -4.317, 0.0], [-0.214, -3.807, 35.168]], "species": ["Ga", "Ga", "Ga", "Ga", "Ni", "Ni", "Ni", "Ga", "Ga", "Ga", "Ga", "Ni", "Ni", "Ni", "Ni", "Ni", "Ga", "Ga", "Ga", "Ga", "Ga", "Ga", "Ga", "O", "O", "O", "O", "O", "O", "O", "O", "O", "Ga", "Ga", "Ga", "Ga", "Ga", "Ga", "O", "O", "O", "O", "O", "O", "O", "O", "O", "Ga", "Ga", "Ga", "Ga", "Ga", "Ga", "O", "O", "O", "O", "O", "O", "O", "O", "O", "Ga", "Ga", "Ga", "Ga", "Ga", "Ga", "O", "O", "O", "O", "O", "O", "O", "O", "O", "Ga", "Ga", "Ga", "Ga", "Ga", "Ga", "O", "O", "O", "O", "O", "O", "O", "O", "O", "Ga", "Ga", "Ga", "Ga", "Ga", "Ga", "O", "O", "O", "O", "O", "O", "O", "O", "O", "Ga", "Ga", "Ga", "Ga", "Ga", "Ga", "O", "O", "O", "O", "O", "O", "O", "O", "O", "Ga", "Ga", "Ga", "Ga", "Ga", "Ga", "O", "O", "O", "O", "O", "O", "O", "O", "O", "Ga", "Ga", "Ga", "Ga", "Ga", "Ga", "O", "O", "O", "O", "O", "O", "O", "O", "O", "Ga", "Ga", "Ga", "Ga", "Ga", "Ga", "O", "O", "O", "O", "O", "O", "O", "O", "O", "Ga", "Ga", "Ga", "Ga", "Ga", "Ga", "Ga", "Ni", "Ni", "Ni", "Ni", "Ni", "Ga", "Ga", "Ga", "Ga", "Ni", "Ni", "Ni", "Ga", "Ga", "Ga", "Ga", "Ni", "Ni", "Ni", "Ni", "Ga", "Ga", "Ga", "Ga", "Ni", "Ni", "Ni", "Ni", "Ga", "Ga", "Ga", "Ga", "Ni", "Ni", "Ni", "Ni"], "cartesian_positions_angstrom": [[-3.492, 3.196, -14.156], [-6.466, -3.333, -14.097], [-2.666, -0.83, -14.15], [-6.494, 1.404, -14.177], [-4.975, -1.358, -13.404], [-2.159, 1.54, -12.929], [-0.989, 6.148, -12.813], [-3.335, 5.593, -12.483], [-4.45, 1.002, -12.526], [-0.571, -0.214, -12.27], [-1.433, 3.743, -12.363], [-7.131, -2.26, -12.08], [-6.674, 0.106, -12.171], [-6.17, 2.58, -11.988], [-3.765, 3.267, -11.828], [-2.894, -0.728, -11.817], [-5.617, 4.764, -11.293], [-5.078, -1.309, -11.013], [-2.489, 1.336, -10.419], [0.005, 5.776, -10.366], [0.007, 2.862, -9.853], [-4.986, 2.853, -9.727], [-2.571, -1.454, -9.67], [-0.988, 1.41, -9.11], [-5.668, -1.405, -9.109], [-0.775, 4.43, -9.09], [-0.764, 7.054, -9.029], [-5.812, 4.44, -9.072], [-3.219, 2.737, -9.046], [-5.964, 1.445, -8.945], [-3.401, 5.706, -8.942], [-3.26, 0.18, -8.878], [-7.479, -4.303, -8.15], [-2.466, 4.3, -8.138], [-4.993, 0.034, -8.034], [-4.945, 5.739, -7.744], [-2.507, 1.435, -7.514], [-7.474, 1.464, -7.505], [-6.694, -2.965, -6.859], [-1.709, 2.998, -6.792], [-1.5, -0.01, -6.764], [-4.244, -1.324, -6.76], [-4.004, 4.3, -6.783], [-6.515, 0.009, -6.741], [-6.717, 3.03, -6.748], [-1.715, 5.625, -6.735], [-4.237, 1.338, -6.701], [0.023, 2.854, -5.911], [-2.517, -1.45, -5.901], [-4.98, 2.916, -5.887], [-4.987, 0.004, -5.258], [-7.485, -4.33, -5.306], [-2.485, 4.321, -5.3], [-3.241, -0.127, -4.506], [-0.758, 1.562, -4.531], [-3.461, 2.882, -4.503], [-5.743, 4.201, -4.516], [-3.255, 5.885, -4.508], [-5.966, -1.447, -4.507], [-0.749, 4.181, -4.508], [-5.749, 1.578, -4.495], [-0.984, 7.185, -4.508], [-2.492, 1.439, -3.657], [-4.984, -2.878, -3.657], [0.0, 5.755, -3.657], [0.0, 2.878, -3.064], [-2.492, -1.439, -3.064], [-4.984, 2.878, -3.064], [-6.72, 0.128, -2.24], [-1.736, 2.75, -2.24], [-6.498, -2.878, -2.24], [-1.736, 0.128, -2.24], [-4.228, -1.567, -2.24], [-1.513, 5.755, -2.24], [-4.228, 4.445, -2.24], [-6.72, 2.75, -2.24], [-4.005, 1.439, -2.24], [-4.984, 0.0, -1.417], [-7.476, -4.316, -1.417], [-2.492, 4.316, -1.417], [-2.492, 1.439, -0.823], [-4.984, 5.755, -0.823], [-7.476, 1.439, -0.823], [-0.757, 1.311, 0.0], [-5.741, -1.311, 0.0], [-0.979, 4.316, 0.0], [-3.249, 5.627, 0.0], [-0.757, 7.322, 0.0], [-3.471, 0.0, 0.0], [-5.741, 1.311, 0.0], [-3.249, 3.006, 0.0], [-5.963, 4.316, 0.0], [0.0, 2.878, 0.823], [-2.492, -1.439, 0.823], [-4.984, 2.878, 0.823], [-4.984, 0.0, 1.417], [-7.476, -4.316, 1.417], [-2.492, 4.316, 1.417], [-4.228, 1.567, 2.24], [-6.72, -0.128, 2.24], [-4.005, -1.439, 2.24], [-6.72, -2.75, 2.24], [-1.736, -0.128, 2.24], [-6.498, 2.878, 2.24], [-1.736, 5.884, 2.24], [-4.228, 4.188, 2.24], [-1.513, 2.878, 2.24], [-2.492, 1.439, 3.064], [-4.984, -2.878, 3.064], [0.0, 5.755, 3.064], [0.0, 2.878, 3.657], [-2.492, -1.439, 3.657], [-4.984, 2.878, 3.657], [-5.742, -1.566, 4.51], [-3.247, 0.125, 4.51], [-5.962, 1.444, 4.504], [-0.764, 7.061, 4.502], [-5.735, 4.443, 4.506], [-0.977, 1.442, 4.506], [-3.254, 2.749, 4.509], [-0.752, 4.44, 4.506], [-3.47, 5.763, 4.51], [-4.987, 0.004, 5.303], [-7.475, -4.322, 5.288], [-2.491, 4.319, 5.297], [-2.49, 1.439, 5.897], [-4.985, -2.867, 5.894], [-0.001, 5.745, 5.894], [-6.738, 3.002, 6.738], [-6.715, -2.997, 6.75], [-1.74, 3.001, 6.754], [-6.486, 0.002, 6.756], [-1.73, 5.616, 6.754], [-4.221, 1.308, 6.755], [-4.005, 4.329, 6.755], [-1.526, 0.004, 6.758], [-4.222, -1.312, 6.782], [-4.994, 2.881, 7.497], [-0.0, 2.883, 7.542], [-2.481, 7.181, 7.545], [-0.033, 0.023, 8.12], [-2.494, 4.289, 8.139], [-4.948, 0.011, 8.153], [-5.771, 4.185, 8.946], [-0.742, 4.203, 8.98], [-1.001, 7.212, 8.993], [-5.754, 1.555, 8.99], [-0.74, 1.559, 9.028], [-3.465, 2.861, 9.01], [-3.235, 5.893, 9.01], [-5.939, -1.417, 9.037], [-3.271, -0.082, 9.11], [-0.021, 5.773, 9.742], [-4.992, 5.734, 9.737], [-2.456, 1.468, 9.982], [-5.012, 2.882, 10.282], [-7.44, -1.422, 10.379], [-2.514, -1.434, 10.388], [-4.274, 4.471, 11.121], [-1.647, 2.775, 11.183], [-6.724, 2.744, 11.186], [-6.466, -2.859, 11.288], [-1.51, 5.744, 11.268], [-1.768, 0.058, 11.319], [-6.716, 0.103, 11.344], [-4.102, 1.591, 11.368], [-4.203, -1.567, 11.371], [-2.507, 4.231, 11.899], [-7.449, -4.338, 11.946], [-4.971, 0.017, 12.114], [-0.03, 5.763, 12.606], [-4.868, 5.714, 12.63], [-3.874, 2.138, 13.285], [-1.96, 0.362, 13.49], [-3.281, 4.315, 14.048], [-7.225, -3.066, 14.024], [-0.34, 7.454, 14.238], [-5.922, 1.453, 14.387], [-4.096, -0.078, 14.363], [-6.462, -0.824, 14.643], [-2.604, 6.625, 14.59], [-5.578, 3.821, 14.657], [-1.52, 2.742, 14.733], [-0.819, 5.094, 15.026], [-4.926, -2.558, 15.051], [-3.795, 2.298, 15.714], [-6.901, 2.286, 16.414], [-2.861, 4.478, 16.361], [-2.797, 0.101, 16.363], [-7.078, -3.048, 16.344], [-1.786, 6.487, 17.292], [-5.142, 4.274, 17.142], [-1.657, 1.951, 17.494], [-5.379, 0.22, 16.673], [-0.695, -0.302, 18.361], [-4.376, -2.029, 17.403], [-0.417, 4.094, 17.449], [-4.294, 2.0, 17.955], [-2.911, 3.966, 18.668], [-6.949, 1.739, 18.728], [-3.236, -0.182, 18.706], [-6.71, -2.694, 18.669], [-1.768, 6.144, 19.749], [-5.518, 3.88, 19.476], [-1.854, 1.62, 19.964], [-5.686, -0.393, 19.14], [-4.392, 1.593, 20.273], [-0.574, 3.76, 19.898], [-4.273, -2.628, 19.793], [-0.207, -0.584, 20.765]]}, "structure_relaxed_in_r2scan": {"lattice_angstrom": [[0.0, 8.633, 0.0], [-7.476, -4.317, 0.0], [-0.194, -3.789, 35.159]], "species": ["Ga", "Ga", "Ga", "Ga", "Ni", "Ni", "Ni", "Ga", "Ga", "Ga", "Ga", "Ni", "Ni", "Ni", "Ni", "Ni", "Ga", "Ga", "Ga", "Ga", "Ga", "Ga", "Ga", "O", "O", "O", "O", "O", "O", "O", "O", "O", "Ga", "Ga", "Ga", "Ga", "Ga", "Ga", "O", "O", "O", "O", "O", "O", "O", "O", "O", "Ga", "Ga", "Ga", "Ga", "Ga", "Ga", "O", "O", "O", "O", "O", "O", "O", "O", "O", "Ga", "Ga", "Ga", "Ga", "Ga", "Ga", "O", "O", "O", "O", "O", "O", "O", "O", "O", "Ga", "Ga", "Ga", "Ga", "Ga", "Ga", "O", "O", "O", "O", "O", "O", "O", "O", "O", "Ga", "Ga", "Ga", "Ga", "Ga", "Ga", "O", "O", "O", "O", "O", "O", "O", "O", "O", "Ga", "Ga", "Ga", "Ga", "Ga", "Ga", "O", "O", "O", "O", "O", "O", "O", "O", "O", "Ga", "Ga", "Ga", "Ga", "Ga", "Ga", "O", "O", "O", "O", "O", "O", "O", "O", "O", "Ga", "Ga", "Ga", "Ga", "Ga", "Ga", "O", "O", "O", "O", "O", "O", "O", "O", "O", "Ga", "Ga", "Ga", "Ga", "Ga", "Ga", "O", "O", "O", "O", "O", "O", "O", "O", "O", "Ga", "Ga", "Ga", "Ga", "Ga", "Ga", "Ga", "Ni", "Ni", "Ni", "Ni", "Ni", "Ga", "Ga", "Ga", "Ga", "Ni", "Ni", "Ni", "Ga", "Ga", "Ga", "Ga", "Ni", "Ni", "Ni", "Ni", "Ga", "Ga", "Ga", "Ga", "Ni", "Ni", "Ni", "Ni", "Ga", "Ga", "Ga", "Ga", "Ni", "Ni", "Ni", "Ni"], "cartesian_positions_angstrom": [[-3.53, 3.115, -14.156], [-6.508, -3.336, -14.106], [-2.662, -0.832, -14.151], [-6.496, 1.286, -14.217], [-4.964, -1.423, -13.429], [-2.145, 1.48, -12.977], [-0.98, 6.1, -12.851], [-3.305, 5.52, -12.541], [-4.455, 0.938, -12.536], [-0.567, -0.266, -12.256], [-1.436, 3.7, -12.351], [-7.171, -2.285, -12.066], [-6.666, 0.064, -12.152], [-6.171, 2.533, -12.006], [-3.76, 3.168, -11.813], [-2.898, -0.778, -11.827], [-5.566, 4.729, -11.462], [-5.068, -1.394, -11.033], [-2.491, 1.281, -10.483], [0.042, 5.762, -10.362], [-0.001, 2.84, -9.844], [-4.948, 2.885, -9.705], [-2.574, -1.453, -9.669], [-1.001, 1.394, -9.081], [-5.677, -1.429, -9.088], [-0.755, 4.423, -9.049], [-0.758, 7.04, -8.995], [-5.794, 4.414, -8.973], [-3.22, 2.756, -8.932], [-5.952, 1.459, -8.918], [-3.384, 5.724, -8.874], [-3.273, 0.179, -8.858], [-7.482, -4.312, -8.141], [-2.455, 4.307, -8.112], [-4.996, 0.029, -8.042], [-4.952, 5.729, -7.731], [-2.514, 1.449, -7.54], [-7.47, 1.462, -7.516], [-6.705, -2.974, -6.808], [-1.708, 2.996, -6.736], [-1.507, -0.0, -6.74], [-4.254, -1.324, -6.725], [-3.999, 4.323, -6.71], [-6.512, 0.01, -6.717], [-6.728, 3.017, -6.698], [-1.701, 5.625, -6.693], [-4.238, 1.332, -6.668], [0.022, 2.857, -5.904], [-2.516, -1.445, -5.907], [-4.98, 2.915, -5.887], [-4.983, 0.006, -5.272], [-7.484, -4.326, -5.311], [-2.49, 4.32, -5.297], [-3.245, -0.128, -4.479], [-0.753, 1.559, -4.494], [-3.463, 2.885, -4.468], [-5.75, 4.198, -4.481], [-3.249, 5.887, -4.476], [-5.965, -1.438, -4.478], [-0.753, 4.181, -4.477], [-5.744, 1.571, -4.465], [-0.985, 7.196, -4.476], [-2.492, 1.439, -3.657], [-4.984, -2.878, -3.657], [0.0, 5.755, -3.657], [0.0, 2.878, -3.064], [-2.492, -1.439, -3.064], [-4.984, 2.878, -3.064], [-6.72, 0.128, -2.24], [-1.736, 2.75, -2.24], [-6.498, -2.878, -2.24], [-1.736, 0.128, -2.24], [-4.228, -1.567, -2.24], [-1.513, 5.755, -2.24], [-4.228, 4.445, -2.24], [-6.72, 2.75, -2.24], [-4.005, 1.439, -2.24], [-4.984, 0.0, -1.417], [-7.476, -4.316, -1.417], [-2.492, 4.316, -1.417], [-2.492, 1.439, -0.823], [-4.984, 5.755, -0.823], [-7.476, 1.439, -0.823], [-0.757, 1.311, 0.0], [-5.741, -1.311, 0.0], [-0.979, 4.316, 0.0], [-3.249, 5.627, 0.0], [-0.757, 7.322, 0.0], [-3.471, 0.0, 0.0], [-5.741, 1.311, 0.0], [-3.249, 3.006, 0.0], [-5.963, 4.316, 0.0], [0.0, 2.878, 0.823], [-2.492, -1.439, 0.823], [-4.984, 2.878, 0.823], [-4.984, 0.0, 1.417], [-7.476, -4.316, 1.417], [-2.492, 4.316, 1.417], [-4.228, 1.567, 2.24], [-6.72, -0.128, 2.24], [-4.005, -1.439, 2.24], [-6.72, -2.75, 2.24], [-1.736, -0.128, 2.24], [-6.498, 2.878, 2.24], [-1.736, 5.884, 2.24], [-4.228, 4.188, 2.24], [-1.513, 2.878, 2.24], [-2.492, 1.439, 3.064], [-4.984, -2.878, 3.064], [0.0, 5.755, 3.064], [0.0, 2.878, 3.657], [-2.492, -1.439, 3.657], [-4.984, 2.878, 3.657], [-5.739, -1.564, 4.48], [-3.252, 0.127, 4.482], [-5.964, 1.438, 4.475], [-0.761, 7.065, 4.475], [-5.741, 4.445, 4.477], [-0.981, 1.438, 4.478], [-3.251, 2.751, 4.482], [-0.76, 4.443, 4.479], [-3.474, 5.758, 4.482], [-4.989, 0.004, 5.304], [-7.477, -4.32, 5.294], [-2.495, 4.319, 5.306], [-2.495, 1.439, 5.899], [-4.988, -2.869, 5.894], [-0.008, 5.747, 5.896], [-6.731, 3.003, 6.699], [-6.726, -2.997, 6.706], [-1.742, 3.008, 6.714], [-6.494, -0.006, 6.711], [-1.745, 5.624, 6.718], [-4.232, 1.308, 6.719], [-4.011, 4.323, 6.719], [-1.529, -0.004, 6.718], [-4.222, -1.308, 6.737], [-4.995, 2.881, 7.509], [-0.008, 2.878, 7.538], [-2.492, 7.186, 7.553], [-0.037, 0.017, 8.122], [-2.503, 4.294, 8.146], [-4.962, 0.008, 8.146], [-5.769, 4.184, 8.907], [-0.742, 4.217, 8.929], [-1.002, 7.193, 8.942], [-5.764, 1.555, 8.952], [-0.764, 1.566, 8.952], [-3.48, 2.854, 8.962], [-3.255, 5.888, 8.987], [-5.946, -1.424, 8.978], [-3.271, -0.101, 9.047], [-0.022, 5.77, 9.759], [-5.016, 5.734, 9.768], [-2.467, 1.452, 9.972], [-5.014, 2.872, 10.284], [-7.448, -1.414, 10.353], [-2.518, -1.444, 10.386], [-4.286, 4.455, 11.103], [-1.663, 2.796, 11.103], [-6.733, 2.756, 11.145], [-6.491, -2.857, 11.168], [-1.506, 5.737, 11.226], [-1.75, 0.058, 11.242], [-6.714, 0.111, 11.303], [-4.083, 1.563, 11.318], [-4.214, -1.574, 11.345], [-2.514, 4.216, 11.906], [-7.447, -4.306, 11.928], [-4.97, 0.026, 12.126], [-0.028, 5.787, 12.616], [-4.813, 5.691, 12.682], [-3.812, 2.122, 13.327], [-1.927, 0.39, 13.573], [-3.222, 4.302, 14.06], [-7.168, -3.083, 13.992], [-0.309, 7.456, 14.237], [-5.893, 1.44, 14.345], [-4.088, -0.096, 14.381], [-6.443, -0.834, 14.685], [-2.561, 6.618, 14.579], [-5.524, 3.801, 14.652], [-1.465, 2.74, 14.81], [-0.77, 5.113, 15.106], [-4.894, -2.576, 15.057], [-3.776, 2.346, 15.773], [-6.827, 2.348, 16.419], [-2.83, 4.523, 16.36], [-2.823, 0.12, 16.375], [-7.098, -3.195, 16.314], [-1.706, 6.508, 17.296], [-5.081, 4.303, 17.135], [-1.636, 1.912, 17.486], [-5.416, 0.293, 16.672], [-0.644, -0.292, 18.415], [-4.356, -1.982, 17.348], [-0.409, 4.079, 17.484], [-4.259, 2.025, 17.99], [-2.785, 3.972, 18.668], [-6.869, 1.69, 18.714], [-3.185, -0.195, 18.704], [-6.631, -2.633, 18.582], [-1.715, 6.132, 19.719], [-5.509, 3.899, 19.459], [-1.858, 1.641, 19.943], [-5.648, -0.414, 19.108], [-4.421, 1.517, 20.265], [-0.486, 3.738, 19.964], [-4.22, -2.637, 19.702], [-0.203, -0.582, 20.801]]}}], "notes_on_the_results": {"notes": ["the search could add or remove atoms at the chemical potentials given, as if from a reservoir, and the interface energy includes what that gained; had the two crystals been their only source, with pure elements left over, the same cells would give 1.11 J/m², or less if those elements reacted in turn"]}, "run_times": ["structure search with the learned potential PET-MAD (210 atoms): 1,204 s on 16 vCPUs (AMD EPYC).", "r²SCAN relaxation in our DFT code (210 atoms): 462 s on 16 vCPUs (Intel Xeon).", "r²SCAN single point in our DFT code (210 atoms): 3,462 s on 16 vCPUs (Intel Xeon)."]}